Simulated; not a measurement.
{"formula": "MnPt5Zn2", "space_group": "I4/mmm", "property": "orbital make-up of the electronic states", "method": {"name": "r²SCAN, with Löwdin's projections of the states", "program": "our DFT code", "known_error": "In our tests on 61 crystals, our DFT code and VASP agreed within 0.05 eV on a centre and 1 point on a share nine times in ten, but another choice of orbitals often changes a share by 10 to 60% of itself, and typically moves a centre by 0.1 eV, or by 0.3 for an early metal's d and 0.7 for a metal's p."}, "notes": ["Our DFT code projects the states on free atoms' orbitals, made orthogonal by Löwdin's method, and our own script averages over energy, so counts and shares are approximate.", "A shell's centre is the mean energy of the middle 80% of its filled states, over all its element's atoms, and its marks are the means around their 10% and 90% points. Its count includes its share of the bonds, so a formally empty shell has one too.", "In our tests against measurement (in arXiv:1505.05245 and arXiv:2007.11150), r²SCAN put the d states of Zn and Cd 1.6 to 3.2 eV too high.", "Energies are from the Fermi level, and states are counted down to −12 eV, or −17 for Zn 3d. A shell may have gaps between its marks, so its centre is a mean and needn't be a level. Weight in a distant band can pull a mark far out, and the centre too.", "Densities of states are of both spins, and are converged to about 5%, except beside narrow peaks and in dips. Those at the Fermi level are averaged over about 0.1 eV, so beside a steep edge they take in its tail.", "The rest of the states lies in shells that aren't named, such as most elements' outer s, or in no orbital, as between the atoms. Most metals' empty p shells aren't projected on, so their neighbours' counts and shares take in part of that weight.", "These states are calculated without spin–orbit coupling, which would split Pt 5d.", "The remaining notes are on the crystal's structure and ground state.", "r²SCAN can give a metal moments that are too large, or that the real one lacks, and can choose the wrong order."], "values": {"filled_shells": {"Mn 3d": {"electrons_per_atom": 5.4, "centre_eV": -3.02, "lower_mark_eV": -5.2, "upper_mark_eV": -1.1}, "Pt 5d": {"electrons_per_atom": 9.2, "centre_eV": -3.29, "lower_mark_eV": -5.8, "upper_mark_eV": -1.0}, "Zn 3d": {"electrons_per_atom": 10.0, "centre_eV": -7.38, "lower_mark_eV": -7.8, "upper_mark_eV": -6.1}}, "states_at_the_fermi_level_per_eV_per_atom": 0.59, "mean_states_per_eV_per_atom_in_ranges_from_the_fermi_level": {"−1.5 to 0 eV": 0.83, "−0.3 to 0 eV": 0.57, "0 to 0.3 eV": 0.48, "0 to 1.5 eV": 0.3}, "shares_at_the_fermi_level_percent": {"Pt 5d": 72, "Mn 3d": 4, "Zn 3d": 1, "the rest": 23}, "states_at_the_fermi_level_per_eV_per_atom_of_its_element": {"Mn 3d": 0.18, "Pt 5d": 0.68, "Zn 3d": 0.017}}, "structure": {"cell": {"a": 3.988, "c": 14.707}, "sites": [["Mn", "2a", 0, 0, 0], ["Pt", "2b", 0, 0, 0.5], ["Pt", "8g", 0, 0.5, 0.132], ["Zn", "4e", 0, 0, 0.2498]], "relaxed_in": "r²SCAN", "starting_structure": "a calculated one from the Alexandria database"}, "ground_state": {"method": "r²SCAN", "program": "our DFT code", "energy_above_hull_meV_per_atom": 32, "magnetic_order": "antiferromagnetic"}, "notes_on_the_results": {"notes": ["Within 1.5 eV of the Fermi level the density of states, per eV and atom and averaged over about 0.1 eV, is highest (1.37) at −1.35 eV. Within 1.5 eV of the Fermi level it is lowest (0.21) at +1.00 eV."]}, "run_times": {"this_property": ["Our DFT code, r²SCAN single point with density of states (16 atoms, 243 k-points, 1,445-point k-mesh for the density of states, spin-polarised): 34 s on 16 vCPUs (AMD EPYC)."]}}